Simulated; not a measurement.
{"formula": "MgSe", "space_group": "Fm-3m", "property": "band gap under pressure", "method": {"name": "r²SCAN, from cells of slightly less and more volume with the shape and atoms relaxed, at 0 K", "program": "dft", "known_error": "In our tests of r²SCAN on nine mostly stiff crystals without moments, the gap's dE/d ln V was on average 1.0 eV from the measured one and its dE/dP 7 meV per GPa, though a soft crystal's error per GPa can be many times that."}, "notes": ["The remaining notes are on the crystal's structure and ground state.", "A real form can lie above another if it is made at high pressure or temperature. DFT can also misrank two forms, as r²SCAN puts rutile above anatase, and hcp Co above bcc.", "The gap in r²SCAN is typically 20 to 30% too narrow, by our tests."], "values": {"gap_slope_with_pressure_meV_per_GPa": 26.4, "gap_slope_with_log_volume_eV": -1.75, "least_direct_gap_slope_with_log_volume_eV": -7.14, "hydrostatic_bulk_modulus_GPa": 66.2}, "structure": {"cell": {"a": 5.473}, "sites": [["Mg", "4a", 0, 0, 0], ["Se", "4b", 0.5, 0.5, 0.5]], "relaxed_in": "r²SCAN", "starting_structure": "a measured one from the Crystallography Open Database"}, "measured": ["The measured bulk modulus is 62.8 GPa (quoted by Gökoğlu et al., Computational Materials Science, 2009).", "Crystals usually soften as they warm, so a modulus that is measured at room temperature tends to lie below the true one at 0 K."], "ground_state": {"method": "r²SCAN", "program": "dft", "energy_above_hull_meV_per_atom": 11, "band_gap_eV": 2.47, "magnetic_order": "none"}, "notes_on_the_results": {"notes": ["With 2% less and more volume (steps of 0.02 in ln V), and the shape and atoms relaxed, the pressure changes by +1.38 and −1.27 GPa, which is a bulk modulus of 66.2 GPa.", "The r²SCAN gap changes by +35 meV when squeezed and by −35 meV when stretched, so dE/d ln V is −1.75 eV and dE/dP is 26.4 meV per GPa.", "The least direct gap changes by +145 meV when squeezed and by −141 meV when stretched, so its dE/d ln V is −7.14 eV and its dE/dP is 107.9 meV per GPa.", "The remaining notes are on the crystal's structure and ground state.", "The crystal lies 11 meV per atom above another structure of this formula, one from the Materials Project in space group P6_3mc."]}, "run_times": {"this_property": ["r²SCAN relaxation in a fixed cell, 3 runs (2 atoms, 1,024 k-points, 1 step): 1 to 3 s each on 4 vCPUs, summing to 5 s.", "r²SCAN single point with band energies, 3 runs (2 atoms, 6×6×6 k-mesh, bands at 32 k-points): 2 s each on 4 vCPUs, summing to 6 s.", "Together these used 44 vCPU-seconds."]}}